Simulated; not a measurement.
{"formula": "ScNbO4", "space_group": "Pnc2", "property": "elastic stiffness", "method": {"name": "r²SCAN, from the stresses under strains of about 1% with the atoms relaxed, at 0 K", "program": "dft", "known_error": "In our tests of r²SCAN on semiconductors and insulators without moments, the bulk modulus was typically 6% from the measured one (167 crystals), and the shear modulus 4%, mostly too high (57)."}, "notes": ["The constants are the independent ones, in Voigt's notation, with x along a and y in the plane of a and b.", "The first three moduli are a polycrystal's, as Hill's means of Reuss's and Voigt's bounds, and they give the sound speeds and the Debye temperature. The hydrostatic bulk modulus is a single crystal's, in the limit of zero pressure. The minimum conductivity is Cahill's estimate of what vibrations alone would carry in the same solid fully disordered, at high temperature, and isn't the crystal's.", "An elastically stable crystal can still have unstable vibrations.", "The remaining notes are on the crystal's structure and ground state.", "In a wide-gap oxide of Ti, V, Nb, Ta, Mo or W, the gap in r²SCAN is typically 0 to 15% below the measured edge of absorption, by our tests."], "values": {"bulk_modulus_GPa": 168, "shear_modulus_GPa": 70.0, "young_modulus_GPa": 184, "poisson_ratio": 0.32, "elastically_stable": true, "elastic_constants_GPa": {"C11": 294, "C12": 151, "C13": 83.6, "C22": 273, "C23": 140, "C33": 224, "C44": 65.2, "C55": 59.5, "C66": 100}, "density_g_per_cm3": 4.78, "hydrostatic_bulk_modulus_GPa": 164, "bulk_modulus_bounds_GPa": [164, 171], "shear_modulus_bounds_GPa": [67.4, 72.7], "universal_anisotropy_index": 0.44, "bulk_over_shear_modulus": 2.4, "young_moduli_along_x_y_z_GPa": [210, 148, 152], "linear_compressibilities_along_x_y_z_per_TPa": [2.03, 0.94, 3.12], "longitudinal_sound_speed_km_per_s": 7.39, "transverse_sound_speed_km_per_s": 3.83, "mean_sound_speed_km_per_s": 4.28, "debye_temperature_K": 562, "minimum_lattice_thermal_conductivity_W_per_m_K": 1.6}, "structure": {"cell": {"a": 5.104, "b": 4.813, "c": 5.705}, "sites": [["Sc", "2a", 0, 0, 0], ["Nb", "2b", 0.5, 0, 0.3667], ["O", "4c", 0.189, 0.2115, 0.2853], ["O", "4c", 0.337, 0.7397, 0.5658]], "relaxed_in": "r²SCAN", "starting_structure": "a calculated one from the Alexandria database"}, "ground_state": {"method": "r²SCAN", "program": "dft", "energy_above_hull_meV_per_atom": 14, "magnetic_order": "none"}, "notes_on_the_results": {"notes": ["The remaining notes are on the crystal's structure and ground state.", "The crystal lies 14 meV per atom above another structure of this formula, one from the Materials Project in space group P2/c."]}, "run_times": {"this_property": ["r²SCAN relaxation in a fixed cell for the elastic constants, 6 runs (12 atoms, 128 k-points): from 12 s to 20 s (both of those: 5 steps) on 16 vCPUs (AMD EPYC), summing to 89 s.", "r²SCAN relaxation in a fixed cell for the elastic constants (12 atoms, 128 k-points, 2 steps): 17 s on 4 vCPUs (AMD EPYC).", "Together these used 25 vCPU-minutes."]}}